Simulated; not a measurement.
{"series": "Atoms on a site of Se, in monolayer PdSe₂", "what_changes": "what is put in", "about": "These values are gathered from the members' own records, and the series may have further members that aren't given here. A pair of members is compared in the methods that have both. The methods disagree on it if two put it in opposite orders, each by more than any stated margin, and it's otherwise too close to tell if one is within that margin. Signs are counted likewise. A percentage is null where the mean size is within the margin. Agreement between methods doesn't show that they're right.", "quantities": [{"quantity": "the neutral defect's formation energy, with every element from its own phase, in eV", "methods_and_checks": ["Plane-wave DFT, of single defects or pairs in free-standing monolayers, in cells of 72 to 252 sites at Γ, with no spin–orbit coupling. Each charge's lowest shape and spin was searched for, and charged cells are corrected to a lone defect. HSE06, r²SCAN+rVV10 and rev-vdW-DF2 are relaxed on their own lattices. The screened hybrid, whose exact exchange follows the sheet's screening, is a single point on HSE06's structure. X_Y is X on a site of Y, v a vacancy, ad an adatom and i an interstitial. The levels missed their lab check, by about 15% of the gap against 12 that were measured on substrates, and ordered those no better than chance. HSE06's type of doping was right in 24 of 26 cases. No formation energy was checked against a measurement."], "members": [{"member": "v_Se", "HSE06": 2.33, "r²SCAN+rVV10": 2.12, "rev-vdW-DF2": 1.97}, {"member": "H_Se", "HSE06": 2.31, "r²SCAN+rVV10": 2.22, "rev-vdW-DF2": 2.07}, {"member": "Li_Se", "HSE06": 1.06, "r²SCAN+rVV10": 0.89, "rev-vdW-DF2": 0.77}, {"member": "B_Se", "HSE06": 2.6, "r²SCAN+rVV10": 2.33, "rev-vdW-DF2": 2.18}, {"member": "C_Se", "HSE06": 3.52, "r²SCAN+rVV10": 3.24, "rev-vdW-DF2": 3.07}, {"member": "O_Se", "HSE06": 0.43, "r²SCAN+rVV10": 0.02, "rev-vdW-DF2": -0.1}, {"member": "F_Se", "HSE06": -0.46, "r²SCAN+rVV10": -0.88, "rev-vdW-DF2": -0.8}, {"member": "Al_Se", "HSE06": 0.9, "r²SCAN+rVV10": 0.86, "rev-vdW-DF2": 0.61}, {"member": "Si_Se", "HSE06": 0.68, "r²SCAN+rVV10": 0.65, "rev-vdW-DF2": 0.52}, {"member": "P_Se", "HSE06": 0.69, "r²SCAN+rVV10": 0.6, "rev-vdW-DF2": 0.58}, {"member": "S_Se", "HSE06": 0.07, "r²SCAN+rVV10": -0.02, "rev-vdW-DF2": -0.05}, {"member": "Ti_Se", "note": "The defect bends or strains the whole cell, so its energies depend on the cell's size, and a substrate would change them.", "HSE06": 0.27, "r²SCAN+rVV10": -0.15, "rev-vdW-DF2": -0.18}, {"member": "V_Se", "note": "Its reservoir is a metal that HSE06 suits poorly. At the charge 0, r²SCAN+rVV10 has another shape or spin than HSE06, and rev-vdW-DF2 starts from that.", "HSE06": 1.85, "r²SCAN+rVV10": 2.32, "rev-vdW-DF2": 2.5}, {"member": "Co_Se", "note": "Its reservoir is a metal that HSE06 suits poorly.", "HSE06": 2.37, "r²SCAN+rVV10": 2.97, "rev-vdW-DF2": 3.24}, {"member": "Ni_Se", "note": "Its reservoir is a metal that HSE06 suits poorly. At the charge 0, r²SCAN+rVV10 has another shape or spin than HSE06, and rev-vdW-DF2 starts from that.", "HSE06": 2.5, "r²SCAN+rVV10": 2.73, "rev-vdW-DF2": 2.43}, {"member": "Cu_Se", "HSE06": 2.75, "r²SCAN+rVV10": 2.8, "rev-vdW-DF2": 2.49}, {"member": "Ga_Se", "HSE06": 0.97, "r²SCAN+rVV10": 0.94, "rev-vdW-DF2": 0.75}, {"member": "Ge_Se", "HSE06": 0.74, "r²SCAN+rVV10": 0.74, "rev-vdW-DF2": 0.55}, {"member": "As_Se", "HSE06": 0.77, "r²SCAN+rVV10": 0.72, "rev-vdW-DF2": 0.7}, {"member": "Y_Se", "note": "The defect bends or strains the whole cell, so its energies depend on the cell's size, and a substrate would change them.", "HSE06": 0.11, "r²SCAN+rVV10": -0.09, "rev-vdW-DF2": -0.13}, {"member": "Pd_Se", "note": "Its reservoir is a metal that HSE06 suits poorly.", "HSE06": 1.86, "r²SCAN+rVV10": 2.13, "rev-vdW-DF2": 1.95}, {"member": "Ag_Se", "HSE06": 2.75, "r²SCAN+rVV10": 2.74, "rev-vdW-DF2": 2.46}, {"member": "In_Se", "note": "The defect bends or strains the whole cell, so its energies depend on the cell's size, and a substrate would change them.", "HSE06": 1.29, "r²SCAN+rVV10": 1.18, "rev-vdW-DF2": 1.1}, {"member": "Sn_Se", "note": "The defect bends or strains the whole cell, so its energies depend on the cell's size, and a substrate would change them.", "HSE06": 0.88, "r²SCAN+rVV10": 0.86, "rev-vdW-DF2": 0.68}, {"member": "Sb_Se", "HSE06": 0.91, "r²SCAN+rVV10": 0.85, "rev-vdW-DF2": 0.78}, {"member": "Te_Se", "HSE06": 0.09, "r²SCAN+rVV10": 0.12, "rev-vdW-DF2": 0.11}, {"member": "I_Se", "HSE06": 0.99, "r²SCAN+rVV10": 0.9, "rev-vdW-DF2": 0.87}, {"member": "Pt_Se", "note": "Its reservoir is a metal that HSE06 suits poorly. At the charge 0, r²SCAN+rVV10 has another shape or spin than HSE06, and rev-vdW-DF2 starts from that.", "HSE06": 2.23, "r²SCAN+rVV10": 2.45, "rev-vdW-DF2": 2.23}, {"member": "Bi_Se", "HSE06": 1.21, "r²SCAN+rVV10": 1.09, "rev-vdW-DF2": 0.98}], "agreement": {"margin": 0.1, "all methods": {"on_each_member's_sign": {"agree": 24, "disagree": 2, "too_close_to_tell": 3}, "on_each_pair's_order": {"agree": 340, "disagree": 13, "too_close_to_tell": 53}}, "r²SCAN+rVV10 against HSE06": {"on_each_member's_sign": {"agree": 24, "disagree": 1, "too_close_to_tell": 4}, "on_each_pair's_order": {"agree": 356, "disagree": 8, "too_close_to_tell": 42}, "mean_difference": -0.0462, "mean_absolute_difference_as_percent_of_the_mean_size": 12.8, "mean_absolute_difference_in_changes_between_members_as_percent_of_their_mean_size": 22.0}, "rev-vdW-DF2 against HSE06": {"on_each_member's_sign": {"agree": 24, "disagree": 2, "too_close_to_tell": 3}, "on_each_pair's_order": {"agree": 343, "disagree": 12, "too_close_to_tell": 51}, "mean_difference": -0.15, "mean_absolute_difference_as_percent_of_the_mean_size": 19.2, "mean_absolute_difference_in_changes_between_members_as_percent_of_their_mean_size": 24.2}}}, {"quantity": "the (+1/0) level, in eV above the middle of each method's own gap", "methods_and_checks": ["Plane-wave DFT, of single defects or pairs in free-standing monolayers, in cells of 72 to 252 sites at Γ, with no spin–orbit coupling. Each charge's lowest shape and spin was searched for, and charged cells are corrected to a lone defect. HSE06, r²SCAN+rVV10 and rev-vdW-DF2 are relaxed on their own lattices. The screened hybrid, whose exact exchange follows the sheet's screening, is a single point on HSE06's structure. X_Y is X on a site of Y, v a vacancy, ad an adatom and i an interstitial. The levels missed their lab check, by about 15% of the gap against 12 that were measured on substrates, and ordered those no better than chance. HSE06's type of doping was right in 24 of 26 cases. No formation energy was checked against a measurement."], "members": [{"member": "v_Se", "note": "HSE06's gap is 2.21 eV.", "HSE06": -1.19, "screened hybrid": -1.16, "r²SCAN+rVV10": -1.09, "rev-vdW-DF2": -1.0}, {"member": "H_Se", "note": "HSE06's gap is 2.21 eV.", "HSE06": -0.3, "screened hybrid": -0.3, "r²SCAN+rVV10": -0.34, "rev-vdW-DF2": -0.36}, {"member": "Li_Se", "note": "Its atoms didn't stay as named."}, {"member": "B_Se", "note": "HSE06's gap is 2.21 eV.", "HSE06": -1.13, "screened hybrid": -1.09, "r²SCAN+rVV10": -1.01, "rev-vdW-DF2": -0.9}, {"member": "C_Se", "note": "No such level was found in or near the gap."}, {"member": "O_Se", "note": "No such level was found in or near the gap."}, {"member": "F_Se", "note": "HSE06's gap is 2.21 eV. At the charge +1 the carrier is lower when spread over the cell in r²SCAN+rVV10, where a higher state that holds it is counted.", "HSE06": -1.23, "screened hybrid": -1.33, "r²SCAN+rVV10": -1.31, "rev-vdW-DF2": -1.08}, {"member": "Al_Se", "note": "HSE06's gap is 2.21 eV.", "HSE06": -1.06, "screened hybrid": -1.07, "r²SCAN+rVV10": -0.99, "rev-vdW-DF2": -0.89}, {"member": "Si_Se", "note": "No such level was found in or near the gap."}, {"member": "P_Se", "note": "HSE06's gap is 2.21 eV.", "HSE06": -0.95, "screened hybrid": -0.91, "r²SCAN+rVV10": -0.88, "rev-vdW-DF2": -0.75}, {"member": "S_Se", "note": "No such level was found in or near the gap."}, {"member": "Ti_Se", "note": "HSE06's gap is 2.21 eV.", "HSE06": -1.31, "screened hybrid": -1.25}, {"member": "V_Se", "note": "HSE06's gap is 2.21 eV. At the charge +1, r²SCAN+rVV10 has another shape or spin than HSE06, and rev-vdW-DF2 starts from that. At the charge 0, r²SCAN+rVV10 has another shape or spin than HSE06, and rev-vdW-DF2 starts from that.", "HSE06": -1.08, "screened hybrid": -1.07, "r²SCAN+rVV10": -1.09, "rev-vdW-DF2": -0.94}, {"member": "Co_Se", "note": "HSE06's gap is 2.21 eV.", "HSE06": -0.9, "screened hybrid": -0.86, "r²SCAN+rVV10": -0.83, "rev-vdW-DF2": -0.7}, {"member": "Ni_Se", "note": "HSE06's gap is 2.21 eV. At the charge 0, r²SCAN+rVV10 has another shape or spin than HSE06, and rev-vdW-DF2 starts from that.", "HSE06": -0.83, "screened hybrid": -1.02, "r²SCAN+rVV10": -1.02, "rev-vdW-DF2": -1.04}, {"member": "Cu_Se", "note": "HSE06's gap is 2.21 eV.", "HSE06": -0.55, "screened hybrid": -0.6, "r²SCAN+rVV10": -0.6, "rev-vdW-DF2": -0.61}, {"member": "Ga_Se", "note": "HSE06's gap is 2.21 eV.", "HSE06": -1.03, "screened hybrid": -1.04, "r²SCAN+rVV10": -0.96, "rev-vdW-DF2": -0.87}, {"member": "Ge_Se", "note": "No such level was found in or near the gap."}, {"member": "As_Se", "note": "HSE06's gap is 2.21 eV.", "HSE06": -1.06, "screened hybrid": -1.03, "r²SCAN+rVV10": -0.98, "rev-vdW-DF2": -0.86}, {"member": "Y_Se", "note": "HSE06's gap is 2.21 eV.", "HSE06": -0.77, "screened hybrid": -0.74, "r²SCAN+rVV10": -0.65, "rev-vdW-DF2": -0.58}, {"member": "Pd_Se", "note": "No such level was found in or near the gap."}, {"member": "Ag_Se", "note": "HSE06's gap is 2.21 eV.", "HSE06": -0.52, "screened hybrid": -0.55, "r²SCAN+rVV10": -0.57, "rev-vdW-DF2": -0.57}, {"member": "In_Se", "note": "HSE06's gap is 2.21 eV.", "HSE06": -0.95, "screened hybrid": -0.94, "r²SCAN+rVV10": -0.88, "rev-vdW-DF2": -0.8}, {"member": "Sn_Se", "note": "HSE06's gap is 2.21 eV.", "HSE06": -1.32, "screened hybrid": -1.26}, {"member": "Sb_Se", "note": "HSE06's gap is 2.21 eV.", "HSE06": -1.13, "screened hybrid": -1.12, "r²SCAN+rVV10": -1.05, "rev-vdW-DF2": -0.93}, {"member": "Te_Se", "note": "No such level was found in or near the gap."}, {"member": "I_Se", "note": "HSE06's gap is 2.21 eV.", "HSE06": -0.83, "screened hybrid": -0.9, "r²SCAN+rVV10": -0.93, "rev-vdW-DF2": -0.81}, {"member": "Pt_Se", "note": "No such level was found in or near the gap."}, {"member": "Bi_Se", "note": "HSE06's gap is 2.21 eV.", "HSE06": -1.2, "screened hybrid": -1.19, "r²SCAN+rVV10": -1.09, "rev-vdW-DF2": -0.98}], "agreement": {"margin": 0.1, "all methods": {"on_each_member's_sign": {"agree": 20, "disagree": 0}, "on_each_pair's_order": {"agree": 120, "disagree": 7, "too_close_to_tell": 63}}, "screened hybrid against HSE06": {"on_each_member's_sign": {"agree": 20, "disagree": 0}, "on_each_pair's_order": {"agree": 135, "disagree": 1, "too_close_to_tell": 54}, "mean_difference": -0.0045, "mean_absolute_difference_as_percent_of_the_mean_size": 4.3, "mean_absolute_difference_in_changes_between_members_as_percent_of_their_mean_size": 20.5}, "r²SCAN+rVV10 against HSE06": {"on_each_member's_sign": {"agree": 18, "disagree": 0}, "on_each_pair's_order": {"agree": 94, "disagree": 2, "too_close_to_tell": 57}, "mean_difference": 0.0244, "mean_absolute_difference_as_percent_of_the_mean_size": 8.9, "mean_absolute_difference_in_changes_between_members_as_percent_of_their_mean_size": 34.4}, "rev-vdW-DF2 against HSE06": {"on_each_member's_sign": {"agree": 18, "disagree": 0}, "on_each_pair's_order": {"agree": 92, "disagree": 7, "too_close_to_tell": 54}, "mean_difference": 0.113, "mean_absolute_difference_as_percent_of_the_mean_size": 16.8, "mean_absolute_difference_in_changes_between_members_as_percent_of_their_mean_size": 45.9}}}, {"quantity": "the (0/-1) level, in eV above the middle of each method's own gap", "methods_and_checks": ["Plane-wave DFT, of single defects or pairs in free-standing monolayers, in cells of 72 to 252 sites at Γ, with no spin–orbit coupling. Each charge's lowest shape and spin was searched for, and charged cells are corrected to a lone defect. HSE06, r²SCAN+rVV10 and rev-vdW-DF2 are relaxed on their own lattices. The screened hybrid, whose exact exchange follows the sheet's screening, is a single point on HSE06's structure. X_Y is X on a site of Y, v a vacancy, ad an adatom and i an interstitial. The levels missed their lab check, by about 15% of the gap against 12 that were measured on substrates, and ordered those no better than chance. HSE06's type of doping was right in 24 of 26 cases. No formation energy was checked against a measurement."], "members": [{"member": "v_Se", "note": "HSE06's gap is 2.21 eV.", "HSE06": 0.77, "screened hybrid": 0.76, "r²SCAN+rVV10": 0.73, "rev-vdW-DF2": 0.68}, {"member": "H_Se", "note": "HSE06's gap is 2.21 eV.", "HSE06": 0.2, "screened hybrid": 0.1, "r²SCAN+rVV10": 0.04, "rev-vdW-DF2": 0.07}, {"member": "Li_Se", "note": "HSE06's gap is 2.21 eV.", "HSE06": 0.72, "screened hybrid": 0.7, "r²SCAN+rVV10": 0.61, "rev-vdW-DF2": 0.51}, {"member": "B_Se", "note": "HSE06's gap is 2.21 eV.", "HSE06": -0.15, "screened hybrid": -0.13, "r²SCAN+rVV10": -0.08, "rev-vdW-DF2": -0.03}, {"member": "C_Se", "note": "HSE06's gap is 2.21 eV.", "HSE06": 1.08, "screened hybrid": 1.01, "r²SCAN+rVV10": 0.92, "rev-vdW-DF2": 0.9}, {"member": "O_Se", "note": "HSE06's gap is 2.21 eV.", "HSE06": 1.22, "screened hybrid": 1.17, "r²SCAN+rVV10": 1.01, "rev-vdW-DF2": 0.95}, {"member": "F_Se", "note": "HSE06's gap is 2.21 eV.", "HSE06": 0.62, "screened hybrid": 0.6, "r²SCAN+rVV10": 0.5, "rev-vdW-DF2": 0.43}, {"member": "Al_Se", "note": "HSE06's gap is 2.21 eV.", "HSE06": -0.03, "screened hybrid": -0.02, "r²SCAN+rVV10": 0.02, "rev-vdW-DF2": 0.06}, {"member": "Si_Se", "note": "HSE06's gap is 2.21 eV.", "HSE06": 1.06, "screened hybrid": 1.01, "r²SCAN+rVV10": 0.92, "rev-vdW-DF2": 0.9}, {"member": "P_Se", "note": "HSE06's gap is 2.21 eV.", "HSE06": 0.5, "screened hybrid": 0.51, "r²SCAN+rVV10": 0.43, "rev-vdW-DF2": 0.36}, {"member": "S_Se", "note": "HSE06's gap is 2.21 eV. At the charge -1 the carrier is lower when spread over the cell in HSE06 and r²SCAN+rVV10, where a higher state that holds it is counted.", "HSE06": 1.66, "screened hybrid": 1.54, "r²SCAN+rVV10": 1.42}, {"member": "Ti_Se", "note": "HSE06's gap is 2.21 eV. At the charge -1 the same atoms were 0.2 eV lower as another defect, in HSE06, which isn't counted.", "HSE06": 0.57, "screened hybrid": 0.56, "r²SCAN+rVV10": 0.54, "rev-vdW-DF2": 0.55}, {"member": "V_Se", "note": "HSE06's gap is 2.21 eV. At the charge 0, r²SCAN+rVV10 has another shape or spin than HSE06, and rev-vdW-DF2 starts from that.", "HSE06": 0.11, "screened hybrid": 0.08, "r²SCAN+rVV10": 0.2, "rev-vdW-DF2": 0.31}, {"member": "Co_Se", "note": "HSE06's gap is 2.21 eV.", "HSE06": 0.29, "screened hybrid": 0.3, "r²SCAN+rVV10": 0.25, "rev-vdW-DF2": 0.17}, {"member": "Ni_Se", "note": "HSE06's gap is 2.21 eV. At the charge 0, r²SCAN+rVV10 has another shape or spin than HSE06, and rev-vdW-DF2 starts from that.", "HSE06": 0.31, "screened hybrid": 0.36, "r²SCAN+rVV10": 0.46, "rev-vdW-DF2": 0.62}, {"member": "Cu_Se", "note": "HSE06's gap is 2.21 eV.", "HSE06": 0.29, "screened hybrid": 0.23, "r²SCAN+rVV10": 0.2, "rev-vdW-DF2": 0.21}, {"member": "Ga_Se", "note": "HSE06's gap is 2.21 eV.", "HSE06": 0.01, "screened hybrid": 0.01, "r²SCAN+rVV10": 0.04, "rev-vdW-DF2": 0.07}, {"member": "Ge_Se", "note": "HSE06's gap is 2.21 eV.", "HSE06": 0.95, "screened hybrid": 0.89, "r²SCAN+rVV10": 0.81, "rev-vdW-DF2": 0.8}, {"member": "As_Se", "note": "HSE06's gap is 2.21 eV.", "HSE06": 0.29, "screened hybrid": 0.28, "r²SCAN+rVV10": 0.22, "rev-vdW-DF2": 0.19}, {"member": "Y_Se", "note": "HSE06's gap is 2.21 eV.", "HSE06": 0.1, "screened hybrid": 0.11, "r²SCAN+rVV10": 0.12, "rev-vdW-DF2": 0.17}, {"member": "Pd_Se", "note": "HSE06's gap is 2.21 eV.", "HSE06": 0.92, "screened hybrid": 0.88, "r²SCAN+rVV10": 0.81, "rev-vdW-DF2": 0.77}, {"member": "Ag_Se", "note": "HSE06's gap is 2.21 eV.", "HSE06": 0.48, "screened hybrid": 0.4, "r²SCAN+rVV10": 0.37, "rev-vdW-DF2": 0.35}, {"member": "In_Se", "note": "HSE06's gap is 2.21 eV.", "HSE06": 0.09, "screened hybrid": 0.08, "r²SCAN+rVV10": 0.1, "rev-vdW-DF2": 0.12}, {"member": "Sn_Se", "note": "HSE06's gap is 2.21 eV.", "HSE06": 0.77, "screened hybrid": 0.69, "r²SCAN+rVV10": 0.63, "rev-vdW-DF2": 0.63}, {"member": "Sb_Se", "note": "HSE06's gap is 2.21 eV.", "HSE06": 0.13, "screened hybrid": 0.13, "r²SCAN+rVV10": 0.1, "rev-vdW-DF2": 0.09}, {"member": "Te_Se", "note": "No such level was found in or near the gap."}, {"member": "I_Se", "note": "HSE06's gap is 2.21 eV.", "HSE06": 0.65, "screened hybrid": 0.63, "r²SCAN+rVV10": 0.54, "rev-vdW-DF2": 0.49}, {"member": "Pt_Se", "note": "HSE06's gap is 2.21 eV. At the charge 0, r²SCAN+rVV10 has another shape or spin than HSE06, and rev-vdW-DF2 starts from that.", "HSE06": 0.9, "screened hybrid": 0.87, "r²SCAN+rVV10": 0.79, "rev-vdW-DF2": 0.76}, {"member": "Bi_Se", "note": "HSE06's gap is 2.21 eV.", "HSE06": 0.0, "screened hybrid": 0.0, "r²SCAN+rVV10": -0.01, "rev-vdW-DF2": 0.01}], "agreement": {"margin": 0.1, "all methods": {"on_each_member's_sign": {"agree": 19, "disagree": 0, "too_close_to_tell": 9}, "on_each_pair's_order": {"agree": 285, "disagree": 7, "too_close_to_tell": 86}}, "screened hybrid against HSE06": {"on_each_member's_sign": {"agree": 21, "disagree": 0, "too_close_to_tell": 7}, "on_each_pair's_order": {"agree": 325, "disagree": 0, "too_close_to_tell": 53}, "mean_difference": -0.0271, "mean_absolute_difference_as_percent_of_the_mean_size": 6.6, "mean_absolute_difference_in_changes_between_members_as_percent_of_their_mean_size": 8.8}, "r²SCAN+rVV10 against HSE06": {"on_each_member's_sign": {"agree": 20, "disagree": 0, "too_close_to_tell": 8}, "on_each_pair's_order": {"agree": 306, "disagree": 0, "too_close_to_tell": 72}, "mean_difference": -0.065, "mean_absolute_difference_as_percent_of_the_mean_size": 17.9, "mean_absolute_difference_in_changes_between_members_as_percent_of_their_mean_size": 20.7}, "rev-vdW-DF2 against HSE06": {"on_each_member's_sign": {"agree": 19, "disagree": 0, "too_close_to_tell": 8}, "on_each_pair's_order": {"agree": 266, "disagree": 7, "too_close_to_tell": 78}, "mean_difference": -0.0633, "mean_absolute_difference_as_percent_of_the_mean_size": 26.4, "mean_absolute_difference_in_changes_between_members_as_percent_of_their_mean_size": 32.3}}}]}